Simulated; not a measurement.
{"formula": "Tl2VCl4", "space_group": "I4/mmm", "property": "magnetic ground state among collinear orders", "method": {"name": "r²SCAN+U+rVV10 (U = 1 eV on V)", "program": "dft", "known_error": "On oxides and halides with a U in our tests, it told rightly whether a magnet has a net moment or is an antiferromagnet in 158 of 184, missed measured ordered moments by 0.3 μB on average, and gave an order to 10 of 11 that really have none. Its competing phases and elements may have used any of our builds. Put on one zero, their energies agreed within 0.13 meV per atom in nine of ten, but about one magnetic run in fifty ended in another state."}, "notes": ["The moments are spins alone, and a site's is that within a sphere whose radius is about 0.4 of its atom's shortest bond.", "The values with spin–orbit coupling rest on a further run, with no atom moved and the spins started along c. All the others leave it out.", "In our tests on five chlorides and bromides, the gap in r²SCAN with a U was up to 1.5 eV too narrow.", "With spin–orbit coupling a gap in r²SCAN+U+rVV10 is usually too narrow, so it needn't be nearer the real one than the gap without."], "caution": "Some of these results are doubtful; see the notes after them.", "values": {"magnetic_order": "antiferromagnetic", "kind_of_order_is_decided_in_this_method": true, "net_moment_μB_per_formula_unit": 0.0, "site_moments_μB": {"V": [2.45, -2.45]}, "with_spin_orbit": {"sizes_of_spin_moments_μB": {"V": 2.45}}, "without_it_on_the_same_k_points": {"sizes_of_spin_moments_μB": {"V": 2.46}}, "list_of_orders": [{"order": "the ground state's order (spins opposed in all of the V–V pairs at 4.91 Å and half at 8.60 Å)", "energy_meV_per_magnetic_atom": -36}, {"order": "spins opposed in half of the V–V pairs at 4.91 Å and half at 8.60 Å", "energy_meV_per_magnetic_atom": -18.9}, {"order": "spins opposed in none of the V–V pairs at 4.91 Å and all at 8.60 Å", "energy_meV_per_magnetic_atom": -0.1}, {"order": "parallel spins", "energy_meV_per_magnetic_atom": 0}]}, "structure": {"cell": {"a": 4.897, "c": 15.777}, "sites": [["Tl", "4e", 0, 0, 0.3563], ["V", "2a", 0, 0, 0], ["Cl", "4c", 0, 0.5, 0], ["Cl", "4e", 0, 0, 0.1583]], "relaxed_in": "r²SCAN+U+rVV10 (U = 1 eV on V)", "starting_structure": "a calculated one from the Alexandria database"}, "ground_state": {"method": "r²SCAN+U+rVV10", "program": "dft", "energy_above_hull_meV_per_atom": 26}, "notes_on_the_results": {"notes": ["By their coarse meshes of k-points, the list's energies can be several meV off.", "Spins are opposed in all of the V–V pairs at 4.90 Å and in none at 6.92 Å. The spins form alternating (110) layers, 3.5 Å apart. The pairs that Cl bridges at over 140° are V–Cl–V at 4.90 Å (180°), all opposed.", "This is the lowest state found from five collinear starts. The list's distances and energies, per V, are from rougher runs with fewer k-points, on the structure relaxed from parallel spins. With the two compared states relaxed and with the full k-points, this state lies 37 meV per V below parallel spins. The list leaves out the state without moments, which lies at +2974."]}}